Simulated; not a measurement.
{"formula": "EuMo6S8", "space_group": "R-3", "property": "Mössbauer parameters", "of": {"nucleus": "151Eu"}, "method": {"name": "r²SCAN", "program": "dft", "known_error": "In our tests its isomer shifts missed 26 measured ones by 1.3 mm/s on average, of a range of 14."}, "notes": ["The parameters are for atoms at rest. Velocities are for the γ ray of 21.54 keV. The coupling is eQVzz, for the ground level's tabulated quadrupole moment Q of +903 mb (Stone, IAEA, INDC(NDS)-0833, 2021).", "The isomer shift is against EuF₃, from the density at the nucleus by a straight line that is fitted to the measured shifts of 26 sites. It spreads the shifts of Eu(II) about half as widely again as they are measured. For Eu(III) it has held only in oxides and a fluoride. Beside Cl and Br, r²SCAN left that ion partly divalent, and its shift 4 mm/s too low. We haven't compared this nucleus's calculated couplings with measured ones.", "Spin–orbit coupling is left out, which can move the gradients at and beside Eu. In our tests it moved some heavy elements' by next to nothing, and Bi's in Bi₂Se₃ by over half.", "The gradients are those of the magnetic state, whose order, uneven filling of the orbitals or slight distortion can give a site a gradient or an asymmetry that the structure's symmetry forbids.", "In a metal, Eu that is really trivalent or of intermediate valence can come out too nearly divalent, with a shift that is several mm/s too low.", "The remaining notes are on the crystal's structure and ground state.", "r²SCAN puts Eu's filled 4f levels too high, which narrows the gap of a compound of divalent Eu or closes it, and its volume can be 5% too small.", "r²SCAN can choose the wrong magnetic order in a metal."], "caution": "The crystal's structure or ground state is in some doubt; see the notes after the results.", "structure": {"cell": {"a": 9.221, "c": 11.525}, "sites": [["Eu", "3a", 0, 0, 0], ["Mo", "18f", 0.0152, 0.1729, 0.404], ["S", "6c", 0, 0, 0.2439], ["S", "18f", 0.0057, 0.3764, 0.2507]], "relaxed_in": "r²SCAN", "starting_structure": "a calculated one from the Materials Project"}, "values": {"sites": {"Eu": {"isomer_shift_mm_per_s": -9.7, "quadrupole_coupling_mm_per_s": -18.94, "Vzz_1e21_V_per_m2": -15.1, "asymmetry": 0.02, "Vzz_axis": "along c (towards a neighbouring S)"}}}, "ground_state": {"method": "r²SCAN", "program": "dft", "energy_above_hull_meV_per_atom": 0, "magnetic_order": "ferromagnetic", "kind_of_order_is_decided_in_this_method": false}, "notes_on_the_results": {"notes": ["No hyperfine field is given, since in our tests at Eu and Gd its contact part was 3 to 8 times the whole measured field.", "The remaining notes are on the crystal's structure and ground state.", "The magnetic order is undecided, since the lowest states are too close to rank with confidence.", "A distortion to a lower symmetry strains the crystal by up to 0.7% and shifts atoms by up to 0.02 Å, which is averaged out in the structure that is given.", "The ground state's Fermi level lies about 0.5 eV below a gap of about 1.1 eV, with 2 holes between them for every 15 atoms."]}, "run_times": {"this_property": ["r²SCAN single point with electric field gradients, 2 runs (15 atoms, spin-polarised): 96 s (320 k-points) and 3.4 min (686 k-points) on 16 vCPUs (AMD EPYC)."]}}